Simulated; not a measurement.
{"formula": "HfRhPd2", "space_group": "P4/mmm", "property": "Bader charges", "method": {"name": "r²SCAN, with Bader's analysis of the density", "program": "our DFT code", "known_error": "In our tests on over 100 crystals, our DFT code's and VASP's mean charges of an element differed by 0.01 e in the median, and by about 0.3 e at most, in perchlorates, where our DFT code's match a calculation with all the electrons."}, "notes": ["A Bader charge is not an oxidation state: in a salt it's usually smaller, and in an alloy it also counts how the atoms share the space.", "Our own script averages the atoms' charges, and gives any maximum of the density on a bond between two like atoms of a non-metal or metalloid to those atoms.", "Electrons between the atoms, as in an electride, count as an atom's unless the density has a maximum there.", "The values leave out spin–orbit coupling."], "structure": {"cell": {"a": 3.92, "c": 4.036}, "sites": [["Hf", "1a", 0, 0, 0], ["Rh", "1c", 0.5, 0.5, 0], ["Pd", "2e", 0, 0.5, 0.5]], "relaxed_in": "r²SCAN", "starting_structure": "a calculated one from the Alexandria database"}, "values": {"mean_charges_e": {"Hf": 1.81, "Rh": -0.64, "Pd": -0.58}, "mean_basin_volumes_Å3": {"Hf": 12.2, "Rh": 16.9, "Pd": 16.4}}, "ground_state": {"method": "r²SCAN", "program": "our DFT code", "energy_above_hull_meV_per_atom": 29, "magnetic_order": "none"}, "run_times": {"this_property": ["Our DFT code, r²SCAN single point with Bader charges (4 atoms, 3,380 k-points): 25 s on 4 vCPUs (AMD EPYC)."]}}